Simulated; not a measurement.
{"formula": "C3H6LiO7P", "space_group": "P-1", "property": "electric field gradients and quadrupole couplings", "method": {"name": "r²SCAN+rVV10", "program": "dft", "known_error": "In our tests on 74 crystals, 83 quadrupole couplings of various elements lay typically 10% from the measured ones, and within 25% four times in five, though small ones can be far off."}, "notes": ["The gradients are for atoms at rest. Vzz is the tensor's principal value of largest size. A coupling is the size of eQVzz/h, for the isotope's tabulated quadrupole moment Q (Stone, IAEA, INDC(NDS)-0833, 2021). A site's number counts its element's sites in the structure's order.", "Our tests had no ²H. Where water or a CH₃, NH₃ or NH₄ group turns, a measured coupling is an average, and can be far smaller.", "The remaining notes are on the crystal's structure and ground state.", "The gap in r²SCAN+rVV10 is typically 20 to 30% too narrow, by our tests."], "caution": "Some of these results are doubtful; see the notes after them.", "structure": {"cell": {"a": 5.178, "b": 5.524, "c": 11.617, "alpha": 95.1, "beta": 90.42, "gamma": 94.99}, "sites": [["Li", "2i", 0.0142, 0.1772, 0.4304], ["H", "2i", 0.0054, 0.9025, 0.8929], ["H", "2i", 0.2663, 0.0656, 0.2077], ["H", "2i", 0.2588, 0.7154, 0.74], ["H", "2i", 0.4028, 0.071, 0.6802], ["H", "2i", 0.4428, 0.6988, 0.6339], ["H", "2i", 0.493, 0.2937, 0.0078], ["C", "2i", -0.0026, 0.2464, 0.8332], ["C", "2i", 0.0946, 0.9847, 0.1606], ["C", "2i", 0.228, 0.358, 0.9009], ["P", "2i", 0.2662, 0.6612, 0.3514], ["O", "2i", 0.103, 0.588, 0.2308], ["O", "2i", 0.1412, 0.8593, 0.4205], ["O", "2i", 0.2778, 0.4206, 0.4], ["O", "2i", 0.292, 0.5796, 0.9042], ["O", "2i", 0.298, 0.7871, 0.6679], ["O", "2i", 0.3496, 0.2056, 0.9563], ["O", "2i", 0.4544, 0.2511, 0.6873]], "relaxed_in": "r²SCAN+rVV10", "starting_structure": "a measured one from the Crystallography Open Database"}, "values": {"sites": {"Li": {"Vzz_1e21_V_per_m2": -0.085, "asymmetry": 0.98, "isotope": "7Li", "quadrupole_coupling_size_MHz": 0.083, "highest_NQR_line_MHz": 0.047}, "H1": {"Vzz_1e21_V_per_m2": 2.89, "asymmetry": 0.04, "isotope": "2H", "quadrupole_coupling_size_MHz": 0.2, "highest_NQR_line_MHz": 0.152}, "H2": {"Vzz_1e21_V_per_m2": 2.93, "asymmetry": 0.05, "isotope": "2H", "quadrupole_coupling_size_MHz": 0.202, "highest_NQR_line_MHz": 0.154}, "H3": {"Vzz_1e21_V_per_m2": 3.87, "asymmetry": 0.1, "isotope": "2H", "quadrupole_coupling_size_MHz": 0.268, "highest_NQR_line_MHz": 0.208}, "H4": {"Vzz_1e21_V_per_m2": 2.61, "asymmetry": 0.11, "isotope": "2H", "quadrupole_coupling_size_MHz": 0.18, "highest_NQR_line_MHz": 0.14}, "H5": {"Vzz_1e21_V_per_m2": 2.87, "asymmetry": 0.15, "isotope": "2H", "quadrupole_coupling_size_MHz": 0.199, "highest_NQR_line_MHz": 0.157}, "H6": {"Vzz_1e21_V_per_m2": 2.3, "asymmetry": 0.16, "isotope": "2H", "quadrupole_coupling_size_MHz": 0.159, "highest_NQR_line_MHz": 0.126}, "C1": {"Vzz_1e21_V_per_m2": -2.96, "asymmetry": 0.79}, "C2": {"Vzz_1e21_V_per_m2": 2.99, "asymmetry": 0.16}, "C3": {"Vzz_1e21_V_per_m2": 3.77, "asymmetry": 0.74}, "P": {"Vzz_1e21_V_per_m2": -5.83, "asymmetry": 0.9}, "O1": {"Vzz_1e21_V_per_m2": 15.9, "asymmetry": 0.46, "isotope": "17O", "quadrupole_coupling_size_MHz": 9.86, "highest_NQR_line_MHz": 2.85}, "O2": {"Vzz_1e21_V_per_m2": 8.05, "asymmetry": 0.11, "isotope": "17O", "quadrupole_coupling_size_MHz": 4.98, "highest_NQR_line_MHz": 1.49}, "O3": {"Vzz_1e21_V_per_m2": 8.07, "asymmetry": 0.24, "isotope": "17O", "quadrupole_coupling_size_MHz": 5.0, "highest_NQR_line_MHz": 1.48}, "O4": {"Vzz_1e21_V_per_m2": -12.7, "asymmetry": 0.44, "isotope": "17O", "quadrupole_coupling_size_MHz": 7.86, "highest_NQR_line_MHz": 2.28}, "O5": {"Vzz_1e21_V_per_m2": -12.6, "asymmetry": 0.87, "isotope": "17O", "quadrupole_coupling_size_MHz": 7.8, "highest_NQR_line_MHz": 2.11}, "O6": {"Vzz_1e21_V_per_m2": 12.8, "asymmetry": 0.19, "isotope": "17O", "quadrupole_coupling_size_MHz": 7.91, "highest_NQR_line_MHz": 2.35}, "O7": {"Vzz_1e21_V_per_m2": 11.9, "asymmetry": 0.67, "isotope": "17O", "quadrupole_coupling_size_MHz": 7.36, "highest_NQR_line_MHz": 2.06}}}, "ground_state": {"method": "r²SCAN+rVV10", "program": "dft", "energy_above_hull_meV_per_atom": 126, "magnetic_order": "none"}, "notes_on_the_results": {"notes": ["Where the asymmetry is near 1, Vzz's sign and axis say little."]}, "run_times": {"this_property": ["r²SCAN+rVV10 single point with electric field gradients (36 atoms, 140 k-points): 18 s on 16 vCPUs (AMD EPYC)."]}}